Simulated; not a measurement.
{"material": "amorphous SiO₂/largely crystalline HfO₂ with an oxide layer of 75% Hg and 25% Ta", "family": "dipole layers between amorphous silica and largely crystalline hafnia", "design": {"dopant": "Hg", "codopant": "Ta", "share": 25}, "added_cations_1e14_per_cm2": {"Hg": 5.44, "Ta": 1.81}, "method": "Learned potentials made this structure. NEP89 quenched the two films, and PET-MAD relaxed them, and then, with every mass set to 25 u, melted the middle of the stack at 5000 K, held it at 3200 K for 4.5 ps, cooled it to 1400 K in 9 ps and then to 100 K, and relaxed it. r²SCAN at 500 eV (PAW, Γ point, dipole correction) then relaxed it for up to 12 steps, towards 0.12 eV/Å. Atoms tagged 0 stayed where the potentials put them, and those tagged 2 moved as one body. The undoped stacks' and crystalline oxides' values were calculated beforehand in the DFT code, with the same PAW files. A threshold shift is the vacuum step of a blank, which is the same stack with a layer of HfO₂, less this stack's.", "check_against_measurements": "This method missed its check: for six elements, differences between mean shifts were 0.32 V off, where 0.25 was allowed and predicting no change gives 0.44. That supports a large change's direction, and not its size. The other quantities are unchecked. No measured shift was compared for Hg.", "limits": "There is no silicon channel, gate metal or fixed charge, and the layer was put at the interface by hand. The potentials have no explicit long-range electrostatics. PET-MAD's energies favour large dipoles more than r²SCAN's do, so it probably exaggerates differences between layers. The slab's free faces can set its gap. The melt's height is fixed by an assumed volume for each oxide, which the added thickness mostly repeats.", "note": "This is one small glass. Its step scatters from glass to glass by 0.6 to 1.2 V, depending on the layer, so only the mean of many is a prediction. A state's shares are as the DFT code divides it among the atoms, and another division would give other shares.", "zero_of_the_shifts": "The blank only adds HfO₂ to HfO₂, which should shift nothing, yet its vacuum step lies 0.26 ± 0.05 V from that of the stack with no layer, for an unknown cause. So the zero of these shifts is unsure by about that much, and those from the blank were mostly more negative than the measured ones.", "r2SCAN": {"vacuum_step_hafnia_less_silica_eV": -1.74, "slab_gap_eV": 2.95, "highest_filled_state_shares": {"O": 0.85, "Si": 0.0, "Hf": 0.03, "Ta": 0.0, "Hg": 0.12}, "lowest_empty_state_shares": {"O": 0.47, "Si": 0.01, "Hf": 0.05, "Ta": 0.05, "Hg": 0.43}, "threshold_shift_V": 0.045, "largest_force_left_eV_per_angstrom": 0.088, "dopants": {"Hg": {"effective_coordination_number": 2.61, "oxygen_bond_angstrom": 2.07, "share_of_its_oxygens_on_Si": 0.38, "share_of_its_oxygens_on_Hf": 0.56}, "Ta": {"effective_coordination_number": 5.8, "oxygen_bond_angstrom": 1.993, "share_of_its_oxygens_on_Si": 0.09, "share_of_its_oxygens_on_Hf": 0.73}}, "Si_O_Si_bridges": 43, "oxygens_on_one_Si": 10, "O_O_bonds": 0}, "structure_from_the_learned_potentials": {"cell_angstrom": [10.5, 10.5, 29.0], "elements": "O O O O O Si Si O O O O O O O Si O O Si O O O Si Si Si Si O O Si O O O Si O Si O O O O O O O Si O O O Si O Si O O Si Si O O Si O Si O O Si Si O O O Si O Si O O Si O Si O O O O Hf Hf O Hf Hf O O O O O O O O Hf O O Hf Hf O Hf O Hf Hf O O O Hf O Hf Hf O Hf O Hf O O O O Hf O Hf Hf O Hf O Hf O Hf O O O O O O O O O O O O O O O Hf Hf Hf O O O Ta O Hg Hg O Hg O O O O Hg O O O Hg O Ta Hg", "tags": "0001000011000001111000010111010011111001001001101011111011010011100111102112122122111112222121222111112112221121221212221112111222121122212121121111111111111111111", "positions_angstrom": [[8.595, 2.858, 5.033], [7.49, 2.323, 7.343], [4.572, 2.184, 7.627], [4.812, 4.984, 9.657], [8.938, 7.068, 8.284], [7.246, 3.088, 5.934], [4.482, 1.883, 6.038], [7.182, 4.684, 6.216], [6.504, 3.002, 12.92], [4.398, 0.294, 9.437], [0.291, 10.341, 7.697], [3.583, 8.041, 5.581], [9.866, 8.601, 5.991], [5.073, 6.066, 6.145], [10.054, 2.414, 5.635], [9.45, 5.95, 10.534], [4.439, 7.25, 12.589], [4.571, 1.862, 9.214], [3.328, 2.751, 9.77], [5.875, 2.416, 5.354], [7.478, 7.368, 6.182], [3.532, 6.531, 6.185], [8.811, 2.454, 8.265], [5.096, 8.075, 11.352], [6.568, 6.095, 6.719], [8.903, 3.705, 9.251], [9.781, 0.677, 14.142], [3.708, 4.148, 10.501], [2.935, 6.519, 7.705], [2.456, 5.112, 10.221], [10.207, 0.818, 5.297], [3.209, 9.513, 6.168], [2.827, 7.194, 14.657], [0.771, 9.037, 10.682], [7.886, 8.016, 14.054], [2.144, 4.083, 17.442], [8.934, 1.135, 9.148], [2.65, 5.409, 5.371], [6.499, 6.269, 8.34], [5.763, 2.3, 10.291], [4.184, 0.282, 5.793], [2.167, 3.931, 5.912], [0.69, 5.635, 8.514], [8.343, 9.506, 7.81], [10.048, 2.59, 7.245], [6.2, 5.802, 9.835], [4.242, 3.783, 11.963], [9.527, 10.202, 8.707], [7.132, 4.8, 10.67], [0.786, 3.398, 5.209], [4.198, 7.835, 14.094], [3.593, 3.724, 16.736], [9.84, 9.628, 10.173], [4.018, 8.349, 10.17], [10.199, 6.602, 9.263], [2.064, 4.099, 7.546], [3.358, 9.576, 9.346], [0.785, 7.66, 9.857], [1.741, 9.798, 5.573], [8.723, 4.505, 10.641], [8.673, 8.107, 7.015], [3.147, 9.31, 7.771], [5.488, 7.611, 15.043], [5.744, 9.438, 11.967], [5.096, 10.406, 13.108], [3.262, 2.797, 5.507], [2.335, 5.307, 8.617], [6.224, 7.158, 10.704], [3.965, 9.486, 13.884], [5.359, 2.542, 11.88], [6.018, 0.464, 14.291], [0.245, 10.005, 6.107], [3.914, 2.61, 23.901], [10.271, 2.552, 20.19], [9.329, 3.843, 11.946], [1.472, 2.609, 23.961], [8.818, 0.817, 19.884], [2.621, 4.358, 23.536], [9.122, 7.858, 21.947], [9.621, 0.601, 16.09], [0.033, 6.108, 22.437], [9.162, 9.613, 23.897], [7.805, 6.151, 20.015], [4.893, 6.043, 20.317], [10.25, 9.629, 20.254], [5.014, 9.667, 20.259], [2.162, 7.863, 18.238], [9.162, 2.613, 23.899], [6.72, 2.61, 23.954], [2.62, 0.858, 23.534], [6.401, 0.861, 22.136], [10.323, 6.2, 20.318], [7.867, 4.36, 23.528], [3.718, 4.338, 19.898], [1.472, 9.607, 23.96], [0.035, 2.61, 22.431], [9.124, 0.867, 21.943], [0.821, 2.595, 18.423], [1.007, 9.594, 18.602], [0.792, 8.942, 12.284], [7.652, 9.54, 20.151], [3.664, 2.233, 16.082], [2.621, 7.857, 23.537], [2.511, 9.604, 20.03], [0.882, 6.21, 18.625], [5.283, 6.111, 22.427], [6.397, 4.361, 22.137], [7.868, 7.859, 23.529], [10.05, 0.791, 18.25], [5.246, 0.936, 16.074], [3.874, 0.861, 21.949], [9.886, 2.657, 16.494], [6.721, 6.111, 23.952], [3.914, 9.613, 23.906], [8.789, 7.847, 19.801], [3.872, 7.864, 21.95], [3.598, 7.79, 19.809], [7.87, 0.861, 23.526], [1.149, 0.859, 22.145], [0.036, 9.608, 22.43], [2.451, 5.934, 19.819], [8.771, 4.41, 19.856], [7.366, 4.255, 18.288], [5.283, 2.61, 22.428], [4.604, 3.822, 18.087], [4.523, 1.219, 12.347], [7.351, 0.732, 18.436], [1.147, 4.361, 22.15], [1.474, 6.108, 23.967], [3.917, 6.111, 23.903], [7.502, 8.192, 18.081], [6.722, 9.611, 23.955], [4.858, 0.79, 18.257], [7.757, 2.596, 20.095], [9.119, 4.366, 21.944], [3.87, 4.364, 21.947], [9.162, 6.11, 23.908], [6.48, 2.31, 16.526], [1.149, 7.855, 22.148], [3.499, 0.919, 19.798], [5.283, 9.611, 22.431], [6.326, 2.538, 18.596], [5.008, 2.59, 20.282], [6.399, 7.861, 22.138], [4.986, 7.942, 18.422], [7.232, 8.098, 15.803], [7.799, 6.278, 16.205], [6.169, 6.082, 18.125], [9.55, 8.541, 13.159], [1.99, 9.95, 10.124], [5.488, 4.026, 14.38], [2.414, 2.782, 19.87], [4.216, 4.827, 15.718], [5.952, 9.603, 16.686], [8.436, 9.576, 16.058], [8.792, 4.418, 16.215], [2.041, 0.903, 18.336], [10.18, 7.818, 18.3], [10.25, 4.505, 18.409], [9.447, 2.197, 12.968], [0.739, 9.961, 16.469], [6.226, 9.565, 18.676], [1.7, 8.592, 15.429]]}, "structure_after_r2SCAN": {"cell_angstrom": [10.5, 10.5, 29.0], "elements": "O O O O O Si Si O O O O O O O Si O O Si O O O Si Si Si Si O O Si O O O Si O Si O O O O O O O Si O O O Si O Si O O Si Si O O Si O Si O O Si Si O O O Si O Si O O Si O Si O O O O Hf Hf O Hf Hf O O O O O O O O Hf O O Hf Hf O Hf O Hf Hf O O O Hf O Hf Hf O Hf O Hf O O O O Hf O Hf Hf O Hf O Hf O Hf O O O O O O O O O O O O O O O Hf Hf Hf O O O Ta O Hg Hg O Hg O O O O Hg O O O Hg O Ta Hg", "tags": "0001000011000001111000010111010011111001001001101011111011010011100111102112122122111112222121222111112112221121221212221112111222121122212121121111111111111111111", "positions_angstrom": [[8.595, 2.858, 5.033], [7.49, 2.323, 7.343], [4.572, 2.184, 7.627], [4.836, 4.948, 9.683], [8.938, 7.068, 8.284], [7.246, 3.088, 5.934], [4.482, 1.883, 6.038], [7.182, 4.684, 6.216], [6.442, 2.91, 12.965], [4.352, 0.283, 9.456], [0.291, 10.341, 7.697], [3.583, 8.041, 5.581], [9.866, 8.601, 5.991], [5.073, 6.066, 6.145], [10.054, 2.414, 5.635], [9.445, 5.896, 10.558], [4.425, 7.167, 12.506], [4.545, 1.841, 9.211], [3.31, 2.743, 9.756], [5.875, 2.416, 5.354], [7.478, 7.368, 6.182], [3.532, 6.531, 6.185], [8.811, 2.454, 8.265], [5.104, 8.02, 11.305], [6.568, 6.095, 6.719], [8.894, 3.719, 9.226], [9.491, 0.518, 14.2], [3.71, 4.125, 10.507], [2.935, 6.519, 7.705], [2.478, 5.112, 10.219], [10.207, 0.818, 5.297], [3.209, 9.513, 6.168], [2.756, 7.022, 14.491], [0.729, 9.008, 10.72], [7.782, 7.771, 14.032], [1.998, 3.662, 17.48], [8.941, 1.138, 9.152], [2.65, 5.409, 5.371], [6.499, 6.269, 8.34], [5.721, 2.244, 10.326], [4.184, 0.282, 5.793], [2.167, 3.931, 5.912], [0.689, 5.639, 8.518], [8.343, 9.506, 7.81], [10.048, 2.59, 7.245], [6.226, 5.766, 9.833], [4.192, 3.705, 11.976], [9.527, 10.202, 8.707], [7.134, 4.755, 10.686], [0.786, 3.398, 5.209], [4.161, 7.665, 14.03], [3.459, 3.328, 16.792], [9.828, 9.621, 10.168], [4.043, 8.304, 10.117], [10.177, 6.571, 9.281], [2.064, 4.099, 7.546], [3.341, 9.543, 9.35], [0.743, 7.621, 9.923], [1.741, 9.798, 5.573], [8.72, 4.449, 10.653], [8.673, 8.107, 7.015], [3.147, 9.31, 7.771], [5.393, 7.306, 15.016], [5.729, 9.374, 11.954], [5.085, 10.294, 13.125], [3.262, 2.797, 5.507], [2.335, 5.307, 8.617], [6.268, 7.128, 10.692], [3.983, 9.337, 13.918], [5.3, 2.457, 11.913], [6.027, 0.294, 14.315], [0.245, 10.005, 6.107], [3.766, 2.209, 23.954], [10.136, 2.152, 20.25], [9.305, 3.684, 11.915], [1.325, 2.208, 24.014], [8.693, 0.431, 19.935], [2.474, 3.957, 23.589], [8.974, 7.457, 22.0], [9.494, 0.264, 16.13], [-0.114, 5.707, 22.49], [9.015, 9.212, 23.95], [7.677, 5.774, 20.08], [4.755, 5.645, 20.366], [10.118, 9.238, 20.3], [4.882, 9.269, 20.292], [2.044, 7.478, 18.278], [9.014, 2.212, 23.953], [6.573, 2.21, 24.007], [2.473, 0.457, 23.588], [6.254, 0.46, 22.189], [10.197, 5.823, 20.37], [7.72, 3.959, 23.581], [3.577, 3.943, 19.958], [1.324, 9.206, 24.013], [-0.113, 2.209, 22.484], [8.977, 0.466, 21.996], [0.691, 2.203, 18.488], [0.884, 9.206, 18.643], [0.669, 8.941, 12.326], [7.511, 9.149, 20.207], [3.57, 1.858, 16.105], [2.473, 7.456, 23.59], [2.378, 9.208, 20.073], [0.748, 5.825, 18.673], [5.136, 5.71, 22.48], [6.25, 3.96, 22.19], [7.721, 7.458, 23.582], [9.925, 0.398, 18.298], [5.153, 0.569, 16.097], [3.726, 0.46, 22.002], [9.752, 2.299, 16.61], [6.574, 5.71, 24.006], [3.767, 9.212, 23.96], [8.663, 7.464, 19.848], [3.725, 7.463, 22.003], [3.469, 7.392, 19.843], [7.723, 0.46, 23.58], [1.002, 0.458, 22.198], [-0.111, 9.207, 22.483], [2.321, 5.538, 19.85], [8.633, 4.038, 19.911], [7.209, 3.912, 18.339], [5.136, 2.209, 22.481], [4.455, 3.406, 18.147], [4.486, 1.126, 12.412], [7.23, 0.348, 18.5], [1.0, 3.96, 22.203], [1.326, 5.707, 24.021], [3.769, 5.71, 23.957], [7.379, 7.799, 18.132], [6.574, 9.21, 24.008], [4.741, 0.387, 18.294], [7.631, 2.221, 20.127], [8.971, 3.965, 21.998], [3.722, 3.963, 22.0], [9.015, 5.709, 23.962], [6.382, 1.92, 16.6], [1.002, 7.454, 22.201], [3.379, 0.523, 19.841], [5.135, 9.21, 22.484], [6.196, 2.16, 18.648], [4.873, 2.186, 20.338], [6.252, 7.46, 22.191], [4.864, 7.543, 18.455], [7.154, 7.743, 15.794], [7.732, 5.934, 16.162], [6.027, 5.711, 18.172], [9.418, 8.426, 13.145], [1.988, 9.877, 10.178], [5.364, 3.787, 14.471], [2.278, 2.391, 19.932], [4.052, 4.488, 15.82], [5.885, 9.237, 16.699], [8.399, 9.166, 16.118], [8.693, 4.067, 16.273], [1.924, 0.517, 18.389], [10.058, 7.435, 18.342], [10.113, 4.126, 18.476], [9.297, 2.058, 13.0], [0.638, 9.636, 16.488], [6.116, 9.181, 18.719], [1.645, 8.342, 15.405]]}, "run_times": ["melt and quench of 2 cells with the learned potential PET-MAD, 64 runs (163 atoms): 2,090 to 4,747 s each on 4 vCPUs (AMD EPYC, Intel Xeon).", "r²SCAN relaxation, 121 runs (163 atoms): 178 to 1,068 s each on 16 vCPUs (AMD EPYC, Intel Xeon).", "HSE06 single point, 3 runs (163 atoms): 569 to 988 s each on 16 vCPUs (AMD EPYC, Intel Xeon)."]}